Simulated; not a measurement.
{"formula": "Y2Ni4AuAs3", "space_group": "P-4m2", "property": "orbital make-up of the electronic states", "method": {"name": "r²SCAN, with Löwdin's projections of the states", "program": "our DFT code", "known_error": "In our tests on 61 crystals, our DFT code and VASP agreed within 0.05 eV on a centre and 1 point on a share nine times in ten, but another choice of orbitals often changes a share by 10 to 60% of itself, and typically moves a centre by 0.1 eV, or by 0.3 for an early metal's d and 0.7 for a metal's p."}, "notes": ["Our DFT code projects the states on free atoms' orbitals, made orthogonal by Löwdin's method, and our own script averages over energy, so counts and shares are approximate.", "A shell's centre is the mean energy of the middle 80% of its filled states, over all its element's atoms, and its marks are the means around their 10% and 90% points. Its count includes its share of the bonds, so a formally empty shell has one too.", "Energies are from the Fermi level, and states are counted down to −12 eV, or −17 for Y 4d, As 4s and As 4p. A shell may have gaps between its marks, so its centre is a mean and needn't be a level. Weight in a distant band can pull a mark far out, and the centre too.", "Densities of states are of both spins, and are converged to about 5%, except beside narrow peaks and in dips. Those at the Fermi level are averaged over about 0.1 eV, so beside a steep edge they take in its tail.", "The rest of the states lies in shells that aren't named, such as most elements' outer s, or in no orbital, as between the atoms. Most metals' empty p shells aren't projected on, so their neighbours' counts and shares take in part of that weight.", "The d shell of Y is wide enough to take in part of the neighbours' states, so its weight in the filled states and at the Fermi level can be too high.", "These states are calculated without spin–orbit coupling, which would split Au 5d."], "structure": {"cell": {"a": 4.069, "c": 9.76}, "sites": [["Y", "2g", 0, 0.5, 0.242], ["Ni", "1a", 0, 0, 0], ["Ni", "1b", 0.5, 0.5, 0], ["Ni", "2g", 0, 0.5, 0.641], ["Au", "1c", 0.5, 0.5, 0.5], ["As", "1d", 0, 0, 0.5], ["As", "2g", 0, 0.5, 0.8721]], "relaxed_in": "r²SCAN", "starting_structure": "a calculated one from the Alexandria database"}, "values": {"filled_shells": {"Y 4d": {"electrons_per_atom": 2.2, "centre_eV": -2.93, "lower_mark_eV": null, "upper_mark_eV": -0.4}, "Ni 3d": {"electrons_per_atom": 8.9, "centre_eV": -1.95, "lower_mark_eV": -3.9, "upper_mark_eV": -0.7}, "Au 5d": {"electrons_per_atom": 9.6, "centre_eV": -5.29, "lower_mark_eV": -6.4, "upper_mark_eV": -2.4}, "As 4s": {"electrons_per_atom": 1.6, "centre_eV": -12.18, "lower_mark_eV": -12.9, "upper_mark_eV": -7.9}, "As 4p": {"electrons_per_atom": 3.9, "centre_eV": -4.45, "lower_mark_eV": -6.5, "upper_mark_eV": -1.3}}, "states_at_the_fermi_level_per_eV_per_atom": 0.55, "mean_states_per_eV_per_atom_in_ranges_from_the_fermi_level": {"−1.5 to 0 eV": 0.88, "−0.3 to 0 eV": 0.65, "0 to 0.3 eV": 0.47, "0 to 1.5 eV": 0.36}, "shares_at_the_fermi_level_percent": {"Ni 3d": 49, "Y 4d": 20, "As 4p": 18, "Au 5d": 2, "As 4s": 2, "the rest": 10}, "states_at_the_fermi_level_per_eV_per_atom_of_its_element": {"Y 4d": 0.56, "Ni 3d": 0.67, "Au 5d": 0.13, "As 4s": 0.028, "As 4p": 0.32}}, "ground_state": {"method": "r²SCAN", "program": "our DFT code", "energy_above_hull_meV_per_atom": 87, "magnetic_order": "none"}, "notes_on_the_results": {"notes": ["Part of Y 4d lies far down, among the s bands, which pull its lower mark down to −8.7 eV, so that isn't given as a value.", "Within 1.5 eV of the Fermi level the density of states, per eV and atom and averaged over about 0.1 eV, is highest (1.88) at the lower end of that range. Within 1.5 eV of the Fermi level it is lowest (0.21) at +1.45 eV."]}, "run_times": {"this_property": ["Our DFT code, r²SCAN single point with density of states (10 atoms, 324 k-points, 1,792-point k-mesh for the density of states): 28 s on 16 vCPUs (AMD EPYC)."]}}